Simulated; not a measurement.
{"formula": "YCuBN", "space_group": "P4/nmm", "property": "optical response and colour of a metal", "method": {"name": "r²SCAN", "program": "dft", "known_error": "In our tests on 21 metals, its reflectance near 633 nm missed the measured one by 4 percentage points in the median, but by 19 to 28 in copper, TiN and AuAl₂, and in an earlier test by 38 in VN."}, "notes": ["The spectrum is that of independent particles, without local fields or spin–orbit coupling. The free electrons' damping isn't calculated, but taken as 0.1 eV. The transitions between bands are smeared by 0.1 eV, and their lifetimes, which would smooth peaks and dips, are left out.", "A reflectance is a flat surface's at normal incidence, and the colour is that of its mirror reflection in daylight. They and ε are means over polarisations. The film is free-standing and has that mean ε, and the sunlight is AM1.5G. The sphere is far smaller than the wavelength, and a value for a range is a mean over photon energy.", "r²SCAN puts the filled d bands of Cu too high, so any transitions from them begin too low, in a true metal by some tenths of an eV.", "The lowest plasmon is taken as the first energy at which ε₁ rises through zero with an ε₂ under 2, or under 5 if that zero is sharp. The strongest peak of energy loss can lie far higher. Over 8 eV ε₁ often grazes zero, so the plasmon can be many eV wide, and another zero could have counted. Its energy hasn't been tested against measurement."], "values": {"unscreened_plasma_energy_of_free_electrons_eV": 5.17, "least_unscreened_plasma_energy_over_polarisations_eV": 3.79, "polarisation_of_plasmon_and_onset": "across c", "lowest_plasmon_eV": 15.6, "interband_onset_eV": null, "reflectance_percent": {"450 nm": 23, "550 nm": 38, "633 nm": 57, "650 nm": 60}, "permittivity_at_633_nm": {"ε1": -4.1, "ε2": 5.5}, "interband_ε2": {"0.5 eV": 15, "0.75 eV": 19, "1 eV": 22, "1.25 eV": 13, "1.5 eV": 8.9, "2 eV": 5.0, "3 eV": 3.5, "5 eV": 6.5}, "plasmonic_quality_−ε1/ε2_at_633_nm": 0.75, "colour_CIELAB": {"L*": 70, "a*": 10, "b*": 25, "C*": 27}, "sunlight_absorbed_by_an_opaque_piece_percent": 42, "daylight_through_a_10_nm_film_percent": 62, "width_of_hyperbolic_range_eV": 0.0, "absorption_of_a_small_sphere_in_water_um2_per_um3": {"400 to 700 nm": 36, "700 to 1350 nm": 7.7}, "mean_interband_ε2_from_800_to_2500_nm": 16}, "structure": {"origin_choice": 2, "cell": {"a": 3.496, "c": 7.705}, "sites": [["Y", "2c", 0.25, 0.25, 0.3346], ["Cu", "2a", 0.75, 0.25, 0], ["B", "2c", 0.25, 0.25, 0.8262], ["N", "2c", 0.25, 0.25, 0.6389]], "relaxed_in": "r²SCAN", "starting_structure": "a calculated one from the Alexandria database"}, "ground_state": {"method": "r²SCAN", "program": "dft", "energy_above_hull_meV_per_atom": 68, "magnetic_order": "none"}, "notes_on_the_results": {"notes": ["The free electrons' plasma energy is 5.17 eV (5.7 across c and 3.8 along c). The plasmon is given for light polarised across c, where the crystal conducts best. That polarisation's ε₁ first rises through zero at 2.51 eV, but with an ε₂ of 3.5 that is too damped to count as a plasmon. With such a loss a zero counts only if its width is under a fifth of its energy, and this one's width is 1.20 eV. The lowest zero that is sharp, or has little loss, is the plasmon at 15.60 eV.", "Up to 8 eV, the mean ε₂ of the transitions between bands has local peaks of 23 at 0.9 eV and 8.1 at 4.8 eV. For light polarised across c, the ε₂ of the transitions between bands is already over 1 at 0.3 eV, the lowest energy that is looked at, so no onset is given. A clear window, in which it stays under 1 just above the plasmon, is looked for only where the plasmon lies under 5 eV.", "At 633 nm, depending on the polarisation, it reflects 60% across c and 51% along c, a contrast of 9 points.", "Between 0.5 and 5 eV, a small sphere of it in water absorbs with its most prominent peak at 2.09 eV, where its cross-section for each volume is 50 μm² per μm³ and ε is −2.9 + 3.6i for the polarisation that absorbs most. The sphere's plasmon needs ε₁ near −3.5 and a small ε₂.", "From 4.10 eV to 4.53 eV, ε₁ is negative for one polarisation and positive for another, and that is the widest of several such stretches. But to count as hyperbolic it has to be larger in size than ε₂ in both, and no such range is 0.05 eV wide. Within that stretch it comes nearest at 4.28 eV, where ε is 5.3 + 5.8i across c and −2.5 + 8.0i along c."]}, "run_times": {"this_property": ["r²SCAN single point with independent-particle optics (8 atoms, 648 k-points, 324-point k-mesh for the optics, 81 bands, k·p interpolation between the k-points): 35 s on 4 vCPUs (AMD EPYC)."]}}